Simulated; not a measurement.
{"formula": "RhBi2", "space_group": "C2/m", "property": "plasma frequency and Fermi velocity", "method": {"name": "r²SCAN+rVV10", "program": "The DFT code and BoltzTraP2 26.3.1", "known_error": "In our tests on 28 metals, its plasma frequencies missed the measured ones by 13% in the median and were mostly too high, most of all in the magnets Fe and FeSn, at 1.7 and 2.6 times the measured."}, "notes": ["BoltzTraP2 interpolated the bands from 1026 irreducible k-points. The sums over the Fermi surface are at 300 K, without spin–orbit coupling. The plasma frequency is Drude's, unscreened. All electrons are taken to have one mean free path λ, which isn't calculated. Correlations that make electrons heavier are left out."], "values": {"plasma_frequency_eV": 4.32, "rms_fermi_velocity_1e5_m_per_s": 6.01, "resistivity_times_mean_free_path_1e-16_ohm_m2": 16.8, "lowest_plasma_frequency_eV": 3.71, "highest_plasma_frequency_eV": 4.76, "resistivity_times_mean_free_path_along_best_axis_1e-16_ohm_m2": 14.0, "resistivity_times_mean_free_path_along_worst_axis_1e-16_ohm_m2": 21.9}, "structure": {"cell": {"a": 12.789, "b": 4.2, "c": 5.758, "beta": 104.36}, "sites": [["Rh", "4i", 0.2311, 0, 0.3251], ["Bi", "4i", 0.1567, 0, 0.8227], ["Bi", "4i", 0.4105, 0, 0.6997]], "relaxed_in": "r²SCAN+rVV10", "starting_structure": "a calculated one from the Alexandria database"}, "ground_state": {"method": "r²SCAN+rVV10", "program": "dft", "energy_above_hull_meV_per_atom": 56, "magnetic_order": "none"}, "notes_on_the_results": {"notes": ["The plasma frequency is 4.76 eV along b, 4.41 at 6° from a and 3.71 at 6° from the normal to the ab plane, with a root mean square of 4.32. On their own k-mesh, these sums have 0.49 states per eV and atom at the Fermi level.", "The resistivity times λ is 14.0 × 10⁻¹⁶ Ω m² along b, 16.3 at 6° from a and 21.9 at 6° from the normal to the ab plane, with a harmonic mean of 16.8.", "The remaining notes are on the crystal's structure and ground state.", "The crystal lies 56 meV per atom above another structure of this formula, a measured one (COD 1540264) in space group P2_1/c."]}, "run_times": {"this_property": ["r²SCAN+rVV10 single point with band energies, 5 runs (6 atoms, 315 k-points): from 8 s (bands at 146 k-points) to 30 s (bands at 1,026 k-points) on 16 vCPUs (Intel Xeon), summing to 1.7 min.", "BoltzTraP2, band interpolation and Boltzmann transport, 3 runs (6 atoms, 5 bands): from 7 s (146 irreducible k-points) to 8 s (1,026 irreducible k-points) on 4 vCPUs (AMD EPYC), summing to 23 s.", "Together these used 28 vCPU-minutes."]}}